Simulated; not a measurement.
{"material": "amorphous SiO₂/largely crystalline HfO₂ with an oxide layer of 75% Nb and 25% Ca", "family": "dipole layers between amorphous silica and largely crystalline hafnia", "design": {"dopant": "Ca", "codopant": "Nb", "share": 75}, "added_cations_1e14_per_cm2": {"Ca": 1.81, "Nb": 5.44}, "method": "Learned potentials made this structure. NEP89 quenched the two films, and PET-MAD relaxed them, and then, with every mass set to 25 u, melted the middle of the stack at 5000 K, held it at 3200 K for 4.5 ps, cooled it to 1400 K in 9 ps and then to 100 K, and relaxed it. r²SCAN at 500 eV (PAW, Γ point, dipole correction) then relaxed it for up to 12 steps, towards 0.12 eV/Å. Atoms tagged 0 stayed where the potentials put them, and those tagged 2 moved as one body. The undoped stacks' and crystalline oxides' values were calculated beforehand in the DFT code, with the same PAW files. A threshold shift is the vacuum step of a blank, which is the same stack with a layer of HfO₂, less this stack's.", "check_against_measurements": "This method missed its check: for six elements, differences between mean shifts were 0.32 V off, where 0.25 was allowed and predicting no change gives 0.44. That supports a large change's direction, and not its size. The other quantities are unchecked. No measured shift was compared for Ca. No measured shift was compared for Nb.", "limits": "There is no silicon channel, gate metal or fixed charge, and the layer was put at the interface by hand. The potentials have no explicit long-range electrostatics. PET-MAD's energies favour large dipoles more than r²SCAN's do, so it probably exaggerates differences between layers. The slab's free faces can set its gap. The melt's height is fixed by an assumed volume for each oxide, which the added thickness mostly repeats.", "note": "This is one small glass. Its step scatters from glass to glass by 0.6 to 1.2 V, depending on the layer, so only the mean of many is a prediction. A state's shares are as the DFT code divides it among the atoms, and another division would give other shares.", "zero_of_the_shifts": "The blank only adds HfO₂ to HfO₂, which should shift nothing, yet its vacuum step lies 0.26 ± 0.05 V from that of the stack with no layer, for an unknown cause. So the zero of these shifts is unsure by about that much, and those from the blank were mostly more negative than the measured ones.", "threshold_shift_of_all_cells_V": {"mean": -0.289, "standard_error": 0.073, "cells": 126, "mean_from_the_stack_with_no_layer": -0.029}, "r2SCAN": {"vacuum_step_hafnia_less_silica_eV": -0.881, "slab_gap_eV": 3.243, "highest_filled_state_shares": {"O": 0.95, "Si": 0.0, "Hf": 0.05, "Nb": 0.0, "Ca": 0.0}, "lowest_empty_state_shares": {"O": 0.32, "Si": 0.0, "Hf": 0.03, "Nb": 0.64, "Ca": 0.0}, "threshold_shift_V": 0.133, "largest_force_left_eV_per_angstrom": 0.093, "dopants": {"Ca": {"effective_coordination_number": 4.24, "oxygen_bond_angstrom": 2.273, "share_of_its_oxygens_on_Si": 0.33, "share_of_its_oxygens_on_Hf": 0.33}, "Nb": {"effective_coordination_number": 4.22, "oxygen_bond_angstrom": 1.907, "share_of_its_oxygens_on_Si": 0.25, "share_of_its_oxygens_on_Hf": 0.46}}, "Si_O_Si_bridges": 42, "oxygens_on_one_Si": 12, "O_O_bonds": 0}, "structure_from_the_learned_potentials": {"cell_angstrom": [10.5, 10.5, 30.0], "elements": "O Si Si O Si Si O O O O O O O O Si Si O Si O O Si O Si O O O O O O O O O Si Si Si Si O Si O O O O O O O O O Si Si Si O O Si O Si Si Si O O Si O Si O O O O O O O O Si O O O O Hf O Hf Hf O O Hf O O Hf O O O O O O O O O Hf O O O O Hf Hf O Hf Hf Hf O O Hf O Hf O O Hf Hf Hf O Hf O Hf Hf O Hf O O O O O O O O O O O O Hf O O Hf O O Hf Hf O O O O O Nb Nb O Ca O O Nb O O O Nb O O O O O O O Nb O Nb Ca", "tags": "0011110101001001111010101000011110000011100111111000010001011110000010012121122121112112222211121212122112222122222112121111111221211112222112121111111111111111111111111", "positions_angstrom": [[3.792, 8.636, 7.884], [7.759, 6.128, 6.151], [9.129, 1.006, 9.435], [3.422, 9.02, 12.336], [10.307, 8.809, 9.009], [1.074, 0.028, 10.959], [2.529, 9.743, 5.954], [4.244, 5.078, 10.065], [0.84, 8.974, 7.758], [9.653, 7.371, 9.124], [9.82, 1.981, 8.286], [0.315, 0.647, 6.266], [0.695, 9.085, 10.342], [5.934, 2.507, 5.86], [5.158, 8.145, 8.625], [2.233, 9.486, 13.33], [8.248, 5.616, 12.676], [3.118, 1.352, 9.266], [0.024, 6.137, 11.785], [5.305, 6.587, 8.242], [7.395, 4.8, 13.851], [7.894, 6.068, 7.762], [4.283, 5.292, 13.178], [7.062, 10.428, 5.814], [5.618, 2.812, 10.426], [6.581, 5.103, 5.702], [7.075, 1.338, 8.012], [5.059, 8.904, 5.577], [7.426, 7.683, 5.742], [4.92, 8.345, 10.203], [2.775, 10.286, 14.59], [7.663, 1.35, 10.206], [9.367, 4.965, 11.569], [0.003, 4.905, 6.289], [1.467, 10.311, 7.039], [2.9, 5.617, 6.084], [6.392, 8.9, 7.882], [5.436, 4.038, 6.168], [3.917, 3.947, 12.282], [4.383, 6.62, 12.247], [9.881, 3.546, 11.906], [0.161, 3.307, 6.136], [8.515, 2.015, 5.963], [6.076, 8.686, 12.417], [10.273, 1.004, 10.652], [7.709, 0.112, 13.591], [3.013, 2.834, 9.933], [6.521, 10.366, 17.159], [6.184, 1.722, 9.335], [7.073, 1.446, 6.394], [10.377, 5.223, 7.888], [4.625, 1.343, 8.592], [3.629, 8.592, 6.248], [8.737, 5.093, 10.068], [6.535, 8.962, 6.243], [9.963, 1.967, 6.666], [4.356, 5.309, 8.507], [5.81, 4.952, 13.648], [9.2, 5.596, 5.568], [4.19, 3.612, 10.735], [2.578, 0.435, 10.493], [4.686, 8.144, 11.814], [9.159, 9.971, 8.886], [1.372, 5.433, 5.616], [4.016, 4.548, 5.496], [2.956, 5.472, 7.709], [5.168, 4.098, 7.783], [2.117, 0.875, 8.113], [5.416, 5.323, 16.363], [3.246, 7.139, 5.676], [9.157, 5.873, 8.741], [6.72, 9.568, 18.631], [4.368, 7.44, 24.504], [0.185, 5.75, 14.67], [0.871, 10.254, 24.459], [6.227, 0.044, 20.378], [4.803, 8.701, 20.563], [0.87, 3.634, 22.969], [4.371, 8.886, 22.982], [0.726, 3.682, 16.416], [6.122, 5.049, 22.487], [6.119, 4.714, 20.359], [7.902, 9.159, 20.878], [0.591, 7.486, 17.008], [4.37, 3.633, 22.971], [6.657, 1.418, 17.493], [7.706, 9.773, 16.224], [6.122, 10.299, 22.497], [0.869, 5.0, 24.444], [7.868, 10.253, 24.458], [7.872, 5.0, 24.444], [2.62, 5.048, 22.488], [7.888, 3.766, 20.885], [2.753, 8.927, 18.432], [8.022, 2.581, 18.508], [7.868, 2.196, 24.5], [0.825, 4.236, 20.801], [7.868, 7.44, 24.502], [2.294, 6.747, 19.772], [6.119, 6.296, 24.074], [0.894, 8.001, 19.068], [4.368, 2.194, 24.502], [0.87, 8.887, 22.984], [9.52, 8.796, 16.539], [9.476, 5.003, 20.335], [2.621, 2.519, 22.686], [9.62, 7.773, 22.692], [7.87, 8.887, 22.982], [9.619, 10.3, 22.502], [8.045, 7.889, 19.313], [6.119, 7.773, 22.691], [2.619, 10.3, 22.499], [9.619, 6.294, 24.074], [9.618, 1.052, 24.083], [2.62, 6.295, 24.074], [9.251, 4.153, 18.658], [9.821, 0.172, 20.281], [0.87, 2.196, 24.498], [2.712, 4.808, 20.349], [6.119, 1.048, 24.08], [9.805, 1.319, 18.443], [2.647, 1.416, 19.467], [4.373, 3.76, 20.957], [7.871, 1.187, 20.144], [8.087, 7.286, 17.378], [4.515, 0.911, 19.91], [4.524, 5.834, 19.619], [9.619, 2.521, 22.688], [4.374, 10.252, 24.456], [0.652, 9.094, 20.735], [4.371, 4.999, 24.444], [7.4, 6.254, 20.156], [2.996, 7.898, 15.852], [7.891, 5.442, 15.292], [0.278, 1.626, 16.742], [9.621, 5.048, 22.486], [6.118, 2.52, 22.687], [7.868, 3.635, 22.969], [2.62, 7.774, 22.692], [2.707, 5.468, 17.138], [3.076, 9.814, 16.485], [2.62, 1.05, 24.081], [10.371, 2.223, 14.632], [0.87, 7.44, 24.503], [0.309, 10.23, 16.119], [9.848, 6.86, 19.689], [6.262, 7.773, 14.86], [2.033, 6.324, 15.769], [4.131, 7.675, 19.175], [1.303, 8.132, 13.648], [4.408, 3.754, 17.43], [9.632, 9.214, 18.643], [8.951, 8.347, 12.411], [7.526, 8.877, 13.635], [4.983, 10.132, 16.631], [9.039, 7.95, 14.773], [3.165, 5.507, 14.331], [9.735, 3.853, 15.299], [8.061, 3.354, 13.958], [5.351, 7.56, 17.816], [8.835, 2.773, 16.562], [1.15, 10.449, 12.565], [2.235, 1.026, 17.499], [6.306, 3.719, 18.681], [0.988, 1.212, 20.464], [6.566, 6.665, 16.287], [2.768, 3.305, 19.003], [10.211, 7.189, 13.31], [9.137, 1.713, 12.77]]}, "structure_after_r2SCAN": {"cell_angstrom": [10.5, 10.5, 30.0], "elements": "O Si Si O Si Si O O O O O O O O Si Si O Si O O Si O Si O O O O O O O O O Si Si Si Si O Si O O O O O O O O O Si Si Si O O Si O Si Si Si O O Si O Si O O O O O O O O Si O O O O Hf O Hf Hf O O Hf O O Hf O O O O O O O O O Hf O O O O Hf Hf O Hf Hf Hf O O Hf O Hf O O Hf Hf Hf O Hf O Hf Hf O Hf O O O O O O O O O O O O Hf O O Hf O O Hf Hf O O O O O Nb Nb O Ca O O Nb O O O Nb O O O O O O O Nb O Nb Ca", "tags": "0011110101001001111010101000011110000011100111111000010001011110000010012121122121112112222211121212122112222122222112121111111221211112222112121111111111111111111111111", "positions_angstrom": [[3.792, 8.636, 7.884], [7.759, 6.128, 6.151], [9.202, 1.004, 9.481], [3.621, 8.915, 12.392], [10.332, 8.791, 9.022], [1.174, -0.091, 10.976], [2.529, 9.743, 5.954], [4.223, 5.031, 10.056], [0.84, 8.974, 7.758], [9.648, 7.371, 9.11], [9.82, 1.981, 8.286], [0.315, 0.647, 6.266], [0.752, 8.987, 10.349], [5.934, 2.507, 5.86], [5.158, 8.145, 8.625], [2.408, 9.348, 13.369], [8.439, 5.426, 12.738], [3.137, 1.308, 9.276], [0.21, 5.861, 11.832], [5.305, 6.587, 8.242], [7.63, 4.604, 13.928], [7.894, 6.068, 7.762], [4.538, 5.181, 13.222], [7.062, 10.428, 5.814], [5.649, 2.787, 10.417], [6.581, 5.103, 5.702], [7.075, 1.338, 8.012], [5.059, 8.904, 5.577], [7.426, 7.683, 5.742], [4.992, 8.294, 10.219], [2.936, 10.101, 14.673], [7.715, 1.338, 10.196], [9.455, 4.807, 11.535], [0.003, 4.905, 6.289], [1.467, 10.311, 7.039], [2.9, 5.617, 6.084], [6.392, 8.9, 7.882], [5.436, 4.038, 6.168], [4.06, 3.897, 12.303], [4.672, 6.52, 12.303], [9.838, 3.319, 11.694], [0.161, 3.307, 6.136], [8.515, 2.015, 5.963], [6.29, 8.615, 12.397], [10.391, 0.909, 10.668], [8.092, -0.151, 13.663], [3.02, 2.758, 10.018], [6.786, 10.104, 17.328], [6.216, 1.697, 9.343], [7.073, 1.446, 6.394], [10.377, 5.223, 7.888], [4.625, 1.343, 8.592], [3.629, 8.592, 6.248], [8.764, 5.123, 10.089], [6.535, 8.962, 6.243], [9.963, 1.967, 6.666], [4.356, 5.309, 8.507], [6.042, 4.741, 13.692], [9.2, 5.596, 5.568], [4.223, 3.571, 10.742], [2.662, 0.314, 10.469], [4.883, 8.056, 11.839], [9.204, 9.969, 8.923], [1.372, 5.433, 5.616], [4.016, 4.548, 5.496], [2.956, 5.472, 7.709], [5.168, 4.098, 7.783], [2.117, 0.875, 8.113], [5.776, 5.105, 16.399], [3.246, 7.139, 5.676], [9.157, 5.873, 8.741], [6.984, 9.256, 18.768], [4.708, 7.153, 24.613], [0.458, 5.56, 14.738], [1.211, 9.967, 24.568], [6.545, -0.232, 20.5], [5.109, 8.408, 20.663], [1.21, 3.347, 23.078], [4.711, 8.599, 23.091], [0.932, 3.542, 16.57], [6.462, 4.762, 22.597], [6.444, 4.478, 20.474], [8.239, 8.869, 20.982], [0.875, 7.278, 17.056], [4.71, 3.346, 23.08], [6.963, 1.132, 17.737], [7.932, 9.486, 16.376], [6.462, 10.012, 22.607], [1.209, 4.713, 24.553], [8.208, 9.966, 24.568], [8.212, 4.714, 24.553], [2.96, 4.761, 22.597], [8.211, 3.479, 20.967], [3.051, 8.695, 18.504], [8.326, 2.331, 18.722], [8.208, 1.909, 24.609], [1.168, 3.972, 20.912], [8.208, 7.154, 24.612], [2.616, 6.495, 19.834], [6.459, 6.009, 24.183], [1.201, 7.753, 19.138], [4.708, 1.907, 24.611], [1.21, 8.601, 23.094], [9.768, 8.574, 16.591], [9.815, 4.742, 20.452], [2.961, 2.232, 22.796], [9.96, 7.486, 22.802], [8.21, 8.6, 23.092], [9.959, 10.013, 22.612], [8.39, 7.613, 19.416], [6.459, 7.486, 22.8], [2.959, 10.013, 22.609], [9.959, 6.008, 24.183], [9.958, 0.765, 24.192], [2.96, 6.008, 24.183], [9.625, 3.862, 18.794], [10.145, -0.103, 20.391], [1.21, 1.909, 24.608], [3.044, 4.557, 20.46], [6.459, 0.762, 24.19], [10.098, 1.069, 18.566], [2.972, 1.16, 19.544], [4.708, 3.517, 21.063], [8.194, 0.899, 20.31], [8.369, 7.016, 17.467], [4.82, 0.616, 20.026], [4.852, 5.589, 19.699], [9.959, 2.234, 22.798], [4.714, 9.965, 24.565], [0.964, 8.81, 20.816], [4.711, 4.712, 24.554], [7.76, 5.99, 20.29], [3.256, 7.71, 15.92], [8.186, 5.239, 15.351], [0.528, 1.444, 16.856], [9.961, 4.761, 22.596], [6.458, 2.233, 22.797], [8.208, 3.348, 23.079], [2.96, 7.487, 22.801], [3.03, 5.277, 17.195], [3.356, 9.612, 16.555], [2.96, 0.764, 24.191], [10.619, 2.112, 14.753], [1.21, 7.153, 24.612], [0.454, 10.077, 16.174], [10.19, 6.577, 19.747], [6.571, 7.521, 14.828], [2.297, 6.131, 15.852], [4.42, 7.427, 19.254], [1.517, 7.966, 13.652], [4.744, 3.584, 17.532], [9.938, 8.956, 18.717], [9.192, 8.053, 12.406], [7.794, 8.632, 13.584], [5.252, 9.945, 16.75], [9.31, 7.746, 14.797], [3.442, 5.393, 14.396], [9.913, 3.69, 15.496], [8.314, 3.166, 14.05], [5.596, 7.332, 17.838], [9.037, 2.557, 16.714], [1.319, 10.306, 12.586], [2.487, 0.788, 17.576], [6.634, 3.518, 18.779], [1.326, 0.929, 20.544], [6.825, 6.523, 16.354], [3.111, 3.056, 19.107], [10.472, 6.931, 13.365], [9.425, 1.567, 12.901]]}, "run_times": ["melt and quench of 2 cells with the learned potential PET-MAD, 64 runs (169 atoms): 3,051 to 6,367 s each on 4 vCPUs (AMD EPYC).", "r²SCAN relaxation, 128 runs (169 atoms): 98 to 828 s each on 16 vCPUs (AMD EPYC, Intel Xeon).", "HSE06 single point, 3 runs (169 atoms): 492 to 898 s each on 16 vCPUs (AMD EPYC, Intel Xeon)."]}